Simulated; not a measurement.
{"reaction": "Zn(nBu)Cl → ZnCl + nBu", "what": "Loss of nBu from butylchlorozinc as a radical, in the gas", "ligands": {"nBu": "butyl"}, "about": "Each species is calculated as one uncharged molecule in vacuum, in its lowest form found, whatever its form in a real solid, liquid or vapour. Molecules are chosen to fill series, and some have never been made.", "series": ["Loss of X from ZnClX as a radical, in the gas"], "method": {"program": "The DFT code, in Gaussian basis sets, with all electrons and scalar relativity (X2C).", "structures": "Shapes, conformers and spins were searched with the learned potential OrbMol-v2. The lowest few of each spin were then relaxed in PBE0-D3(BJ), which also gave the harmonic vibrations. That used x2c-TZVPPall on C and H, and the energies' basis on other atoms.", "energies": "Single points on those structures, each with a search for lower electronic states, in x2c-TZVPPall (quadruple zeta from K on) with added diffuse functions, and with no counterpoise correction. Open shells are unrestricted, and so is a singlet where that lowers it. Each species has the spin that is lowest in ωB97M-V, which is the main method. ωB97M(2) is a double hybrid.", "CCSD(T)": "On restricted Hartree–Fock orbitals, in x2c-TZVPPall, plus MP2's change on going to x2c-QZVPPall with added diffuse functions. Hf to Hg instead have cc-pwCVTZ-PP and cc-pwCVQZ-PP, with core potentials. The valence is correlated, with any shells just under it, and the rest is frozen. It isn't extrapolated to a complete basis.", "thermal_terms": "An ideal gas at 1 bar, of rigid rotors with PBE0-D3(BJ)'s unscaled harmonic vibrations. The entropy of modes under about 100 cm⁻¹ is damped by Grimme's formula. Only one conformer counts, so entropies and free energies of floppy molecules are rough. All the methods share these terms, and the spin–orbit shift.", "charges_and_bond_orders": "Intrinsic charges and spin populations come from the DFT code's own form of intrinsic atomic orbitals, and bond orders are Wiberg–Mayer indices in similar orbitals.", "spin_orbit_coupling": "Only degenerate radicals' first-order lowering is counted, from their PBE0 orbitals, or for a free atom from the DFT code's built-in PBE atom."}, "check_against_measurements": "Bonds like this one missed the check: ωB97M-V puts the first bonds of ZnEt2, CdMe2 and HgMe2 15 to 26% over their measured values, and CCSD(T) is high too. On 36 measured main-group bond enthalpies (nearly all to H, halogens or alkyls, and none of them to Ga or In), ωB97M-V is off by a mean of 10 kJ/mol (3.1%), and passes the marks that were set beforehand.", "check_of_the_search": "Of 139 random reactions that were searched again, with 2.5 times the effort and other random starts, 0 of 263 species and 2 of 32 saddles came out over 4 kJ/mol lower. The largest fall in a barrier was 41 kJ/mol (13%). The reaction enthalpies moved by a mean of 0.1 kJ/mol (0.04%). That leaves out 1 whose repeat hadn't ended.", "products_less_reactants": {"enthalpy_at_298_K_kJ_per_mol": {"ωB97M-V": 294.6, "PBE0-D3(BJ)": 281.1, "r²SCAN-D4": 273.4, "ωB97M(2)": 300.9, "CCSD(T)": 313.4}, "agreement": "The 5 values agree on its sign. They span 40 kJ/mol, or 14% of ωB97M-V's.", "its_parts_kJ_per_mol": {"ωB97M-V electronic energy": 305.6, "spin–orbit shift": 0.0, "PBE0-D3(BJ) zero-point energy": -14.1, "heating to 298 K": 3.1}, "PBE0-D3(BJ)_entropy_at_298_K_J_per_mol_K": 170, "ωB97M-V_Gibbs_energy_at_1_bar_kJ_per_mol": {"298 K": 244, "500 K": 208, "700 K": 172}, "D3(BJ)_dispersion's_part_of_PBE0's_value_kJ_per_mol": 8.0}, "the_broken_bond_in_PBE0-D3(BJ)": {"ligand": "nBu", "distances_Å": {"Zn–C": 1.927}, "bond_order": 0.65, "relaxed_force_constant_N_per_m": 225, "ligand's_intrinsic_charge_e": -0.48, "ligand's_Bader_charge_e": -0.29, "electronic_energy_to_part_the_unrelaxed_fragments_kJ_per_mol": 327, "their_relaxation_afterwards_kJ_per_mol": {"the rest": -1, "the ligand": -34}}, "ceilings_on_the_rate": {"method": "A rough ceiling, as no path was searched: the equilibrium constant, times the rate at which the two products would rejoin if every collision of hard spheres 5 Å across did so, and at most kT/h. A barrier to rejoining, a change of spin or the need to line up makes the real rate lower, perhaps by powers of ten. It's the forward rate alone, in the high-pressure limit, so a small molecule at a reactor's pressure can be far slower, and a surface far faster. The rates aren't checked against measurements, and an error of 10 kJ/mol changes one 8-fold at 300 °C. The methods share their entropies, whose error can be tenfold too, and isn't in the spread.", "200 °C": {"log10_of_the_rate_per_s": {"ωB97M-V": -13.7, "PBE0-D3(BJ)": -12.2, "r²SCAN-D4": -11.3, "ωB97M(2)": -14.4, "CCSD(T)": -15.8}, "spread_across_methods_in_powers_of_ten": 4.4, "in_ωB97M-V": {"set_by": "the products' parting", "ΔH_kJ_per_mol": 295, "log10_of_the_prefactor_of_exp(−ΔH/RT)_per_s": 18.8}}, "300 °C": {"log10_of_the_rate_per_s": {"ωB97M-V": -8.0, "PBE0-D3(BJ)": -6.8, "r²SCAN-D4": -6.1, "ωB97M(2)": -8.6, "CCSD(T)": -9.7}, "spread_across_methods_in_powers_of_ten": 3.7, "in_ωB97M-V": {"set_by": "the products' parting", "ΔH_kJ_per_mol": 294, "log10_of_the_prefactor_of_exp(−ΔH/RT)_per_s": 18.8}}, "400 °C": {"log10_of_the_rate_per_s": {"ωB97M-V": -4.0, "PBE0-D3(BJ)": -3.0, "r²SCAN-D4": -2.4, "ωB97M(2)": -4.5, "CCSD(T)": -5.5}, "spread_across_methods_in_powers_of_ten": 3.1, "in_ωB97M-V": {"set_by": "the products' parting", "ΔH_kJ_per_mol": 294, "log10_of_the_prefactor_of_exp(−ΔH/RT)_per_s": 18.8}}}, "species": [{"species": "Zn(nBu)Cl", "name": "butylchlorozinc", "formula": "C4H9ClZn", "spin": "singlet", "starts_relaxed": {"by the learned potential": 32, "by DFT, until clearly higher": 3}, "in_PBE0-D3(BJ)": {"bonds_to_the_centre": [{"ligand": "nBu", "count": 1, "distances_Å": {"Zn–C": 1.927}, "bond_order": 0.65, "relaxed_force_constant_N_per_m": 225, "ligand's_intrinsic_charge_e": -0.48}, {"ligand": "Cl", "count": 1, "distances_Å": {"Zn–Cl": 2.096}, "bond_order": 0.41, "relaxed_force_constant_N_per_m": 238, "ligand's_intrinsic_charge_e": -0.73}], "angles_degrees": {"C–Zn–Cl": [180]}, "centre's_charge_e": {"intrinsic": 1.2, "Bader": 0.91}, "dipole_moment_D": 2.92, "highest_filled_level_eV": -7.94, "orbital_gap_eV": 7.32, "zero_point_energy_kJ_per_mol": 322.9, "entropy_at_298_K_J_per_mol_K": 393, "strongest_harmonic_infrared_bands_[cm⁻¹,km/mol]": [[395, 37], [3017, 59], [3044, 44], [3067, 37], [3114, 40]], "atoms_Å": "Zn 0.000 0.000 0.000; C -0.327 1.511 -4.436; C -0.033 1.428 -2.949; C -1.275 1.562 -2.084; C -0.982 1.550 -0.588; H -1.026 0.729 -4.742; H -0.777 2.473 -4.692; H 0.580 1.399 -5.032; H 0.686 2.205 -2.668; H 0.459 0.470 -2.729; H -1.974 0.758 -2.338; H -1.787 2.495 -2.349; H -1.906 1.604 -0.005; H -0.390 2.428 -0.310; Cl 1.060 -1.690 0.644"}}, {"species": "ZnCl", "name": "zinc monochloride", "formula": "ClZn", "spin": "doublet", "⟨S²⟩_in_ωB97M-V": 0.753, "starts_relaxed": {"by the learned potential": 8, "by DFT, until clearly higher": 1}, "in_PBE0-D3(BJ)": {"bonds_to_the_centre": [{"ligand": "Cl", "count": 1, "distances_Å": {"Zn–Cl": 2.141}, "bond_order": 0.5, "relaxed_force_constant_N_per_m": 191, "ligand's_intrinsic_charge_e": -0.76}], "centre's_charge_e": {"intrinsic": 0.76, "Bader": 0.58}, "centre's_intrinsic_spin_population": 0.76, "dipole_moment_D": 2.68, "highest_filled_level_eV": -6.67, "orbital_gap_eV": 3.07, "zero_point_energy_kJ_per_mol": 2.2, "entropy_at_298_K_J_per_mol_K": 244, "strongest_harmonic_infrared_bands_[cm⁻¹,km/mol]": [[376, 42]], "atoms_Å": "Zn 0.000 0.000 0.000; Cl 0.016 0.738 2.009"}}, {"species": "nBu", "name": "butyl radical", "formula": "C4H9", "smiles": "[CH2]CCC", "spin": "doublet", "⟨S²⟩_in_ωB97M-V": 0.753}], "run_times": ["search over shapes, conformers and spins, with the learned potential OrbMol-v2, 3 runs (2 to 15 atoms): 15 to 42 s each on 4 vCPUs (AMD EPYC, Intel Xeon).", "PBE0-D3(BJ) relaxations and vibrations, in the DFT code (15 atoms): 160 s on 8 vCPUs (AMD EPYC).", "single points in four functionals, with PBE0's charges and bond orders, in the DFT code (15 atoms): 100 s on 8 vCPUs (AMD EPYC).", "PBE0-D3(BJ) relaxations and vibrations, in the DFT code, 2 runs (2 to 13 atoms): 14 to 25 s each on 4 vCPUs (AMD EPYC).", "single points in four functionals, with PBE0's charges and bond orders, in the DFT code, 2 runs (2 to 13 atoms): 10 to 35 s each on 4 vCPUs (AMD EPYC).", "CCSD(T) in a triple-zeta basis, and MP2 in a quadruple-zeta one, in the DFT code (15 atoms): 258 s on 16 vCPUs (AMD EPYC).", "CCSD(T) in a triple-zeta basis, and MP2 in a quadruple-zeta one, in the DFT code (2 atoms): 9 s on 4 vCPUs (AMD EPYC).", "CCSD(T) in a triple-zeta basis, and MP2 in a quadruple-zeta one, in the DFT code (13 atoms): 103 s on 8 vCPUs (AMD EPYC).", "PBE0-D3(BJ) single points of the two unrelaxed fragments, in the DFT code (2 atoms): 8 s on 4 vCPUs (AMD EPYC)."]}